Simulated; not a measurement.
{"formula": "C4H8CdO6", "space_group": "P2_1/c", "property": "effective masses", "method": {"name": "r²SCAN+rVV10 without spin–orbit coupling or phonons, as the bare bands' conductivity masses, averaged over each edge's carriers at 300 K", "program": "The DFT code and BoltzTraP2 26.3.1", "known_error": "We have no test on bands as narrow as its holes', whose masses depend strongly on the functional, and whose real carriers often hop as small polarons, while in our tests the electrons' masses of 12 semiconductors were 8% off HSE06's."}, "notes": ["A carrier's mass is the harmonic mean over directions.", "The distance to the next band is the least at one k-point, among the states within 0.1 eV of the edge.", "Coordinates of k are in the reciprocal axes of the conventional cell.", "The remaining notes are on the crystal's structure and ground state.", "The gap in r²SCAN+rVV10 is typically 20 to 30% too narrow, by our tests."], "structure": {"cell": {"a": 7.572, "b": 12.256, "c": 7.812, "beta": 91.34}, "sites": [["Cd", "4e", 0.1746, 0.0907, 0.0783], ["H", "4e", 0.0377, 0.0052, 0.6751], ["H", "4e", 0.0209, 0.1078, 0.4009], ["H", "4e", 0.2406, 0.6239, 0.2318], ["H", "4e", 0.2957, 0.1635, 0.7611], ["H", "4e", 0.3169, 0.6753, 0.7585], ["H", "4e", 0.3652, 0.0444, 0.7913], ["H", "4e", 0.347, 0.6174, 0.037], ["H", "4e", 0.4165, 0.6795, 0.5615], ["C", "4e", 0.1375, 0.691, 0.5516], ["C", "4e", 0.3132, 0.7183, 0.6355], ["C", "4e", 0.3465, 0.661, 0.1595], ["C", "4e", 0.4838, 0.1338, 0.2459], ["O", "4e", 0.0211, 0.7391, 0.0195], ["O", "4e", 0.0635, 0.0428, 0.3404], ["O", "4e", 0.1124, 0.5907, 0.5135], ["O", "4e", 0.2572, 0.0905, 0.7963], ["O", "4e", 0.3708, 0.2073, 0.21], ["O", "4e", 0.4581, 0.0363, 0.1995]], "relaxed_in": "r²SCAN+rVV10", "starting_structure": "a measured one from the Crystallography Open Database"}, "values": {"electron_mass_mₑ": 0.91, "electron_masses_by_direction_mₑ": {"at 9° from the normal to the bc plane": 0.76, "at 9° from c": 0.96, "along b": 1.1}, "electron_mass_within_layers_mₑ": 0.89, "electron_density_of_states_mass_mₑ": 0.89, "effective_density_of_conduction_states_at_300_K_per_cm3": 2.1e+19, "conduction_bottom_at": "Γ", "distance_to_the_next_conduction_band_eV": 0.19, "hole_mass_mₑ": 3.6, "hole_masses_by_direction_mₑ": {"at 19° from [101]": 1.8, "along b": 4.3, "at 17° from [10−1]": 24}, "hole_mass_within_layers_mₑ": 2.5, "hole_density_of_states_mass_mₑ": 6.1, "effective_density_of_valence_states_at_300_K_per_cm3": 3.8e+20, "valence_top_at": "near k = (0.22, 0, 0.48)", "distance_to_the_next_valence_band_eV": 0.0}, "ground_state": {"method": "r²SCAN+rVV10", "program": "dft", "energy_above_hull_meV_per_atom": 73, "magnetic_order": "none"}, "run_times": {"this_property": ["r²SCAN+rVV10 single point with band energies, 7 runs (76 atoms, 16 k-points): from 10 s (bands at 1 k-point) to 94 s (bands at 320 k-points) on 16 vCPUs, summing to 6.6 min.", "BoltzTraP2, band interpolation and Boltzmann transport (76 atoms, 12 bands, 622 irreducible k-points): 14 s on 4 vCPUs (Intel Xeon).", "Together these used 1.8 vCPU-hours."]}}